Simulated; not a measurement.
{"material": "amorphous SiO₂/largely crystalline HfO₂ with an oxide layer of 75% In and 25% Ca", "family": "dipole layers between amorphous silica and largely crystalline hafnia", "design": {"dopant": "Ca", "codopant": "In", "share": 75}, "added_cations_1e14_per_cm2": {"Ca": 1.81, "In": 5.44}, "method": "Learned potentials made this structure. NEP89 quenched the two films, and PET-MAD relaxed them, and then, with every mass set to 25 u, melted the middle of the stack at 5000 K, held it at 3200 K for 4.5 ps, cooled it to 1400 K in 9 ps and then to 100 K, and relaxed it. r²SCAN at 500 eV (PAW, Γ point, dipole correction) then relaxed it for up to 12 steps, towards 0.12 eV/Å. Atoms tagged 0 stayed where the potentials put them, and those tagged 2 moved as one body. The undoped stacks' and crystalline oxides' values were calculated beforehand in the DFT code, with the same PAW files. A threshold shift is the vacuum step of a blank, which is the same stack with a layer of HfO₂, less this stack's.", "check_against_measurements": "This method missed its check: for six elements, differences between mean shifts were 0.32 V off, where 0.25 was allowed and predicting no change gives 0.44. That supports a large change's direction, and not its size. The other quantities are unchecked. No measured shift was compared for Ca. No measured shift was compared for In.", "limits": "There is no silicon channel, gate metal or fixed charge, and the layer was put at the interface by hand. The potentials have no explicit long-range electrostatics. PET-MAD's energies favour large dipoles more than r²SCAN's do, so it probably exaggerates differences between layers. The slab's free faces can set its gap. The melt's height is fixed by an assumed volume for each oxide, which the added thickness mostly repeats.", "note": "This is one small glass. Its step scatters from glass to glass by 0.6 to 1.2 V, depending on the layer, so only the mean of many is a prediction. A state's shares are as the DFT code divides it among the atoms, and another division would give other shares.", "zero_of_the_shifts": "The blank only adds HfO₂ to HfO₂, which should shift nothing, yet its vacuum step lies 0.26 ± 0.05 V from that of the stack with no layer, for an unknown cause. So the zero of these shifts is unsure by about that much, and those from the blank were mostly more negative than the measured ones.", "threshold_shift_of_all_cells_V": {"mean": -0.485, "standard_error": 0.079, "cells": 127, "mean_from_the_stack_with_no_layer": -0.219}, "r2SCAN": {"vacuum_step_hafnia_less_silica_eV": -0.716, "slab_gap_eV": 3.301, "highest_filled_state_shares": {"Si": 0.0, "O": 0.95, "Hf": 0.04, "In": 0.0, "Ca": 0.0}, "lowest_empty_state_shares": {"Si": 0.04, "O": 0.55, "Hf": 0.06, "In": 0.33, "Ca": 0.02}, "threshold_shift_V": -0.136, "largest_force_left_eV_per_angstrom": 0.086, "dopants": {"Ca": {"effective_coordination_number": 4.8, "oxygen_bond_angstrom": 2.303, "share_of_its_oxygens_on_Si": 0.8, "share_of_its_oxygens_on_Hf": 0.3}, "In": {"effective_coordination_number": 4.96, "oxygen_bond_angstrom": 2.153, "share_of_its_oxygens_on_Si": 0.35, "share_of_its_oxygens_on_Hf": 0.65}}, "Si_O_Si_bridges": 42, "oxygens_on_one_Si": 12, "O_O_bonds": 0}, "structure_from_the_learned_potentials": {"cell_angstrom": [10.5, 10.5, 28.0], "elements": "Si O Si O O O O O O Si O O O O Si Si O Si O Si O O O O Si O Si Si O O Si O O Si Si Si O O O Si O Si O O O Si Si Si Si O O O O O O O O O O O Si Si O O Si O O Si O O O O O O O Hf Hf O O Hf O O O Hf O O Hf O Hf O O Hf O Hf O O Hf Hf O O Hf O O Hf O O O O Hf Hf Hf O O O O O Hf O Hf O O O O O O O O Hf Hf O O O Hf Hf Hf O O O O O O Hf Hf O In O O O O In Ca Ca O In O In In O O O O In O", "tags": "0001010000110101000111100111100111110110010100100001100100011101111000111121211111212121212121111122121121212222111221222221121112212212122212221111111111111111111", "positions_angstrom": [[9.522, 5.212, 6.222], [1.116, 10.161, 7.433], [8.882, 2.516, 6.216], [1.375, 10.236, 12.081], [2.77, 6.05, 5.39], [8.423, 1.271, 14.564], [8.828, 3.955, 5.439], [6.67, 3.954, 8.788], [2.35, 8.626, 5.508], [1.227, 9.735, 5.843], [1.386, 6.085, 15.353], [2.223, 4.785, 9.916], [7.623, 1.512, 5.949], [4.406, 8.303, 9.876], [9.323, 7.994, 6.162], [3.473, 4.502, 8.922], [2.025, 3.406, 5.128], [4.542, 7.228, 8.673], [2.175, 1.933, 7.178], [1.819, 1.069, 11.273], [8.769, 1.192, 10.267], [0.336, 1.746, 8.802], [0.577, 2.184, 11.238], [5.944, 7.46, 7.854], [6.15, 8.318, 6.474], [2.978, 1.726, 12.169], [1.867, 6.083, 10.864], [10.028, 7.801, 9.327], [2.38, 0.634, 9.766], [8.635, 5.38, 7.59], [1.447, 2.0, 5.721], [7.369, 9.396, 10.266], [6.109, 2.428, 10.784], [7.589, 7.964, 11.058], [8.003, 4.501, 14.082], [9.943, 2.312, 10.017], [1.71, 0.561, 5.0], [4.19, 3.098, 9.208], [6.233, 7.005, 11.086], [3.375, 7.465, 5.958], [9.518, 6.581, 5.38], [5.818, 3.078, 12.275], [7.717, 8.217, 6.054], [4.516, 5.71, 9.181], [3.365, 7.484, 7.584], [2.111, 4.739, 6.104], [1.204, 9.716, 13.629], [8.258, 4.146, 8.565], [6.875, 0.624, 7.115], [3.033, 4.495, 7.399], [9.944, 7.774, 7.668], [5.884, 1.752, 13.218], [9.566, 4.094, 13.912], [5.924, 9.937, 6.567], [8.842, 2.826, 7.814], [9.921, 9.404, 9.648], [4.935, 7.755, 5.503], [0.576, 4.932, 6.602], [10.242, 9.147, 5.474], [3.27, 6.728, 11.43], [8.531, 10.267, 9.525], [5.754, 2.687, 9.236], [5.98, 1.523, 8.107], [8.746, 7.172, 10.164], [4.673, 7.584, 11.325], [9.227, 3.813, 9.915], [7.949, 8.339, 12.592], [1.67, 0.915, 8.331], [10.326, 1.927, 5.844], [8.086, 10.448, 7.96], [0.865, 7.088, 10.01], [6.874, 9.321, 14.844], [4.791, 6.525, 15.09], [0.074, 9.412, 18.399], [1.254, 4.761, 22.995], [0.99, 10.178, 16.828], [8.259, 6.206, 21.465], [1.825, 3.078, 14.606], [8.167, 6.287, 19.342], [9.807, 7.657, 18.86], [8.405, 3.622, 18.971], [1.204, 1.237, 19.402], [6.502, 2.37, 20.989], [10.142, 2.567, 18.775], [1.247, 2.317, 22.932], [9.513, 9.473, 16.012], [3.003, 3.613, 22.572], [1.229, 6.71, 19.192], [6.504, 3.62, 22.576], [9.983, 3.878, 16.923], [4.757, 10.011, 22.992], [2.844, 2.313, 18.872], [10.001, 7.613, 20.974], [3.202, 7.588, 18.77], [8.319, 1.139, 19.334], [7.984, 8.731, 18.57], [8.662, 9.77, 14.254], [6.451, 2.007, 15.204], [6.507, 10.34, 21.178], [8.26, 10.018, 22.99], [6.625, 2.335, 18.862], [3.007, 5.084, 21.18], [3.266, 6.161, 17.295], [6.37, 7.556, 18.828], [10.004, 10.339, 21.168], [4.747, 6.308, 19.391], [3.002, 2.363, 20.984], [9.699, 6.421, 17.296], [4.757, 0.954, 21.47], [10.007, 8.867, 22.558], [1.255, 0.951, 21.457], [9.996, 2.367, 20.978], [2.325, 8.656, 17.088], [6.2, 4.002, 17.884], [6.575, 6.369, 17.162], [8.255, 2.325, 22.941], [4.757, 6.202, 21.468], [1.316, 3.753, 18.791], [3.008, 8.865, 22.562], [6.517, 7.618, 20.983], [3.01, 7.611, 20.979], [3.009, 10.336, 21.171], [4.751, 4.763, 23.0], [7.54, 3.86, 15.539], [4.652, 0.974, 15.319], [1.256, 7.57, 22.927], [2.413, 1.186, 17.134], [3.32, 2.356, 15.746], [8.191, 4.999, 17.536], [8.267, 7.574, 22.94], [6.506, 5.09, 21.186], [4.756, 1.576, 19.285], [8.255, 0.958, 21.463], [1.256, 6.197, 21.461], [4.939, 5.097, 16.707], [4.75, 2.32, 22.945], [3.54, 3.54, 17.372], [4.762, 7.571, 22.938], [8.256, 4.768, 22.996], [10.006, 5.084, 21.176], [4.81, 8.727, 18.524], [6.512, 8.868, 22.568], [10.002, 3.614, 22.568], [1.258, 10.011, 22.982], [2.512, 3.74, 12.722], [4.509, 4.018, 12.325], [1.258, 5.381, 12.198], [2.599, 9.053, 14.109], [10.426, 8.723, 13.604], [6.348, 7.481, 14.052], [4.413, 0.005, 13.299], [10.336, 6.347, 13.822], [7.077, 3.973, 12.854], [10.179, 2.516, 15.195], [0.88, 0.408, 14.731], [8.456, 10.437, 17.569], [2.927, 7.435, 15.416], [4.899, 8.407, 12.677], [10.124, 1.336, 17.107], [6.922, 1.331, 17.077], [4.968, 3.561, 15.318], [1.123, 5.333, 17.306], [7.947, 6.115, 14.208]]}, "structure_after_r2SCAN": {"cell_angstrom": [10.5, 10.5, 28.0], "elements": "Si O Si O O O O O O Si O O O O Si Si O Si O Si O O O O Si O Si Si O O Si O O Si Si Si O O O Si O Si O O O Si Si Si Si O O O O O O O O O O O Si Si O O Si O O Si O O O O O O O Hf Hf O O Hf O O O Hf O O Hf O Hf O O Hf O Hf O O Hf Hf O O Hf O O Hf O O O O Hf Hf Hf O O O O O Hf O Hf O O O O O O O O Hf Hf O O O Hf Hf Hf O O O O O O Hf Hf O In O O O O In Ca Ca O In O In In O O O O In O", "tags": "0001010000110101000111100111100111110110010100100001100100011101111000111121211111212121212121111122121121212222111221222221121112212212122212221111111111111111111", "positions_angstrom": [[9.522, 5.212, 6.222], [1.116, 10.161, 7.433], [8.882, 2.516, 6.216], [1.026, 10.15, 11.942], [2.77, 6.05, 5.39], [8.077, 1.131, 14.42], [8.828, 3.955, 5.439], [6.67, 3.954, 8.788], [2.35, 8.626, 5.508], [1.227, 9.735, 5.843], [0.945, 5.935, 15.151], [2.158, 4.761, 9.858], [7.623, 1.512, 5.949], [4.341, 8.286, 9.882], [9.323, 7.994, 6.162], [3.449, 4.503, 8.923], [2.025, 3.406, 5.128], [4.542, 7.228, 8.673], [2.175, 1.933, 7.178], [1.689, 0.951, 11.262], [8.758, 1.195, 10.255], [0.333, 1.747, 8.797], [0.57, 2.215, 11.218], [5.944, 7.46, 7.854], [6.15, 8.318, 6.474], [2.799, 1.488, 12.273], [1.781, 6.042, 10.818], [9.983, 7.801, 9.327], [2.34, 0.592, 9.774], [8.635, 5.38, 7.59], [1.447, 2.0, 5.721], [7.318, 9.391, 10.239], [6.019, 2.338, 10.723], [7.491, 7.942, 11.016], [7.656, 4.403, 13.96], [9.922, 2.321, 9.994], [1.71, 0.561, 5.0], [4.167, 3.095, 9.15], [6.16, 6.96, 10.978], [3.375, 7.465, 5.958], [9.518, 6.581, 5.38], [5.515, 2.948, 12.161], [7.717, 8.217, 6.054], [4.494, 5.708, 9.18], [3.365, 7.484, 7.584], [2.111, 4.739, 6.104], [0.911, 9.599, 13.493], [8.258, 4.146, 8.565], [6.875, 0.624, 7.115], [3.033, 4.495, 7.399], [9.944, 7.774, 7.668], [5.585, 1.615, 13.089], [9.197, 3.966, 13.742], [5.924, 9.937, 6.567], [8.842, 2.826, 7.814], [9.879, 9.399, 9.644], [4.935, 7.755, 5.503], [0.576, 4.932, 6.602], [10.242, 9.147, 5.474], [3.184, 6.662, 11.389], [8.497, 10.262, 9.529], [5.726, 2.691, 9.196], [5.98, 1.523, 8.107], [8.694, 7.17, 10.156], [4.602, 7.488, 11.296], [9.223, 3.825, 9.908], [7.775, 8.299, 12.553], [1.67, 0.915, 8.331], [10.326, 1.927, 5.844], [8.086, 10.448, 7.96], [0.818, 7.08, 9.971], [6.632, 9.191, 14.85], [4.337, 6.367, 14.952], [-0.37, 9.228, 18.298], [0.778, 4.568, 22.783], [0.55, 10.029, 16.762], [7.783, 6.013, 21.253], [1.423, 2.931, 14.44], [7.694, 6.106, 19.132], [9.345, 7.469, 18.663], [7.946, 3.439, 18.766], [0.754, 1.033, 19.168], [6.026, 2.177, 20.777], [9.684, 2.39, 18.591], [0.771, 2.125, 22.72], [9.204, 9.275, 15.888], [2.526, 3.42, 22.359], [0.76, 6.51, 18.993], [6.028, 3.427, 22.364], [9.554, 3.701, 16.741], [4.281, 9.819, 22.78], [2.39, 2.144, 18.666], [9.524, 7.42, 20.762], [2.734, 7.408, 18.58], [7.846, 0.943, 19.131], [7.524, 8.54, 18.337], [8.394, 9.63, 14.128], [6.074, 1.915, 15.059], [6.031, 10.147, 20.966], [7.783, 9.825, 22.777], [6.17, 2.162, 18.67], [2.531, 4.891, 20.968], [2.783, 5.998, 17.1], [5.909, 7.381, 18.626], [9.527, 10.146, 20.956], [4.286, 6.108, 19.158], [2.525, 2.17, 20.772], [9.245, 6.241, 17.092], [4.281, 0.762, 21.257], [9.53, 8.674, 22.346], [0.778, 0.759, 21.245], [9.519, 2.174, 20.766], [1.878, 8.493, 16.914], [5.749, 3.826, 17.681], [6.137, 6.216, 16.924], [7.779, 2.132, 22.729], [4.281, 6.01, 21.256], [0.856, 3.569, 18.606], [2.532, 8.672, 22.35], [6.041, 7.425, 20.771], [2.534, 7.419, 20.767], [2.532, 10.143, 20.959], [4.275, 4.571, 22.788], [7.153, 3.761, 15.397], [4.316, 0.841, 15.196], [0.78, 7.377, 22.715], [2.011, 1.026, 16.939], [2.917, 2.175, 15.558], [7.746, 4.83, 17.343], [7.79, 7.381, 22.728], [6.03, 4.898, 20.974], [4.297, 1.406, 19.072], [7.778, 0.766, 21.251], [0.78, 6.005, 21.249], [4.467, 4.93, 16.549], [4.273, 2.128, 22.733], [3.081, 3.384, 17.17], [4.286, 7.378, 22.726], [7.78, 4.576, 22.784], [9.529, 4.892, 20.963], [4.348, 8.541, 18.332], [6.036, 8.675, 22.356], [9.526, 3.421, 22.355], [0.781, 9.819, 22.77], [2.189, 3.578, 12.596], [4.168, 3.827, 12.082], [1.09, 5.332, 12.099], [2.33, 8.942, 13.917], [10.178, 8.564, 13.481], [6.027, 7.333, 14.22], [4.179, -0.18, 13.236], [9.977, 6.226, 13.57], [6.688, 3.915, 12.766], [9.803, 2.371, 15.024], [0.527, 0.261, 14.595], [7.99, 10.249, 17.346], [2.468, 7.291, 15.232], [4.804, 8.259, 12.675], [9.667, 1.168, 16.934], [6.506, 1.177, 16.889], [4.542, 3.427, 15.126], [0.672, 5.157, 17.097], [7.63, 6.015, 14.094]]}, "run_times": ["melt and quench of 2 cells with the learned potential PET-MAD, 64 runs (163 atoms): 2,152 to 5,158 s each on 4 vCPUs (AMD EPYC, Intel Xeon).", "r²SCAN relaxation, 127 runs (163 atoms): 127 to 1,056 s each on 16 vCPUs (AMD EPYC, Intel Xeon).", "HSE06 single point, 4 runs (163 atoms): 449 to 488 s each on 16 vCPUs (AMD EPYC)."]}